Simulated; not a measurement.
{"formula": "K2Pu3O6", "space_group": "C2/m", "property": "magnetic ground state among collinear orders", "method": {"name": "r²SCAN+U (U = 1 eV on Pu)", "program": "dft", "known_error": "Our tests don't give its error for the magnetic order of a compound of Np or Pu, and it can choose the wrong order, or give one to a crystal that really has none."}, "notes": ["The moments are spins alone, and a site's is that within a sphere whose radius is about 0.4 of its atom's shortest bond.", "A label such as Pu1 counts that element's sites, in the structure's order.", "The values with spin–orbit coupling rest on a further run, with no atom moved and the spins started along c. All the others leave it out. A small change in an actinide's spin doesn't show that the coupling matters little.", "The moments on plutonium are the spins alone, without the orbital moment, which opposes the spin and is usually as large or larger. The real moments on plutonium, and their order, may be quite different, or they may vanish.", "The ground state's two gaps alone don't show whether spin–orbit coupling has inverted the bands.", "With spin–orbit coupling a gap in r²SCAN+U is usually too narrow, unless the bands are inverted, so it needn't be nearer the real one than the gap without."], "caution": "Some of these results are doubtful; see the notes after them.", "structure": {"cell": {"a": 6.229, "b": 10.644, "c": 6.601, "beta": 108.19}, "sites": [["K", "4g", 0, 0.1685, 0], ["Pu", "2c", 0, 0, 0.5], ["Pu", "4h", 0, 0.3351, 0.5], ["O", "4i", 0.2485, 0, 0.322], ["O", "8j", 0.2149, 0.1683, 0.6752]], "relaxed_in": "r²SCAN+U (U = 1 eV on Pu)", "starting_structure": "a calculated one from the Alexandria database"}, "values": {"magnetic_order": "ferromagnetic", "kind_of_order_is_decided_in_this_method": false, "net_moment_μB_per_formula_unit": 14.0, "magnetisation_T": 0.78, "site_moments_μB": {"Pu1": 3.75, "Pu2": 4.3, "O1": -0.08, "O2": -0.06}, "with_spin_orbit": {"sizes_of_spin_moments_μB": {"Pu": {"from": 3.59, "to": 4.13}}, "net_spin_moment_μB_per_formula_unit": 13.57}, "without_it_on_the_same_k_points": {"sizes_of_spin_moments_μB": {"Pu": {"from": 3.75, "to": 4.3}}, "net_spin_moment_μB_per_formula_unit": 14.0}, "list_of_orders": [{"order": "parallel spins", "energy_meV_per_magnetic_atom": 0}, {"order": "spins opposed in none of the Pu2–Pu2 pairs at 3.51 Å, none of the Pu1–Pu2 pairs at 3.57 Å, all at 6.60 Å and all of the Pu1–Pu1 pairs at 6.60 Å", "energy_meV_per_magnetic_atom": 0.0}, {"order": "spins opposed in half of the Pu2–Pu2 pairs at 3.51 Å, 1/3 of the Pu1–Pu2 pairs at 3.57 Å, 1/4 at 6.60 Å and none of the Pu1–Pu1 pairs at 6.60 Å", "energy_meV_per_magnetic_atom": 11.1}, {"order": "spins opposed in all of the Pu2–Pu2 pairs at 3.51 Å, 1/3 of the Pu1–Pu2 pairs at 3.57 Å, half at 6.60 Å and all of the Pu1–Pu1 pairs at 6.60 Å", "energy_meV_per_magnetic_atom": 11.3}]}, "ground_state": {"method": "r²SCAN+U", "program": "dft", "energy_above_hull_meV_per_atom": 52}, "notes_on_the_results": {"notes": ["By their coarse meshes of k-points, the list's energies can be several meV off.", "The magnetic order is undecided, since the lowest states are too close to rank with confidence. One of them has opposed spins and no net moment, and the values are for another.", "This is the lowest state found from 14 collinear starts. The list's distances and energies, per Pu, are from rougher runs with fewer k-points, on the structure relaxed from parallel spins. With the full k-points, and relaxed only where that promised a gain, the best other state lies within 0.1 meV per Pu of it. The list leaves out further states, from +11.8 up.", "The electrons with a U may settle in several states, and this is the lowest that a search found in this cell."]}}